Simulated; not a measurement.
{"formula": "Ni5Ir3", "space_group": "Cmmm", "property": "magnetic ordering temperature, exchange couplings and magnons", "method": {"name": "r²SCAN linear response, with a classical Monte Carlo", "program": "The DFT code and UppASD 6.0.2"}, "notes": ["The spins are turned slightly, with all the electrons free to relax, and the energy is mapped on E = −Σ J e·e over pairs of unit vectors, so a positive J favours parallel spins.", "The model leaves out anisotropy, which can hold a collinear order against a small gain.", "The Curie–Weiss temperature is much rougher than an ordering temperature, and can have the wrong sign where couplings compete.", "A coupling's neighbours are the number of such pairs that an atom of its first site has, on average.", "An element's sites are numbered as they come in the structure.", "The values leave out spin–orbit coupling.", "The remaining notes are on the crystal's structure and ground state.", "r²SCAN can give a metal moments that are too large, or that the real one lacks, and can choose the wrong order."], "caution": "Some of these results are doubtful; see the notes after them.", "structure": {"cell": {"a": 7.12, "b": 7.333, "c": 3.677}, "sites": [["Ni", "2a", 0, 0, 0], ["Ni", "4e", 0.25, 0.25, 0], ["Ni", "4h", 0.2461, 0, 0.5], ["Ir", "2b", 0.5, 0, 0], ["Ir", "4j", 0, 0.2466, 0.5]], "relaxed_in": "r²SCAN", "starting_structure": "a calculated one from the Alexandria database"}, "values": {"curie_temperature_K": null, "mean_field_temperature_K": null, "curie_weiss_temperature_K": 157, "model_keeps_the_order": false, "magnon_bandwidth_meV": null, "mean_spins_with_what_they_induce_μB": {"Ni1": 0.81, "Ni2": 0.4, "Ni3": 0.51}, "chief_couplings": [{"pair": "Ni1–Ni3", "distance_Å": 2.54, "neighbours": 4, "J_meV": 7.86}, {"pair": "Ni1–Ni3", "distance_Å": 4.48, "neighbours": 8, "J_meV": 1.84}, {"pair": "Ni1–Ni2", "distance_Å": 2.56, "neighbours": 4, "J_meV": 7.14}, {"pair": "Ni1–Ni2", "distance_Å": 4.48, "neighbours": 8, "J_meV": 1.24}, {"pair": "Ni2–Ni3", "distance_Å": 2.6, "neighbours": 4, "J_meV": 0.93}, {"pair": "Ni3–Ni3", "distance_Å": 3.5, "neighbours": 1, "J_meV": 0.64}, {"pair": "Ni3–Ni3", "distance_Å": 3.62, "neighbours": 1, "J_meV": 0.15}, {"pair": "Ni3–Ni3", "distance_Å": 5.11, "neighbours": 4, "J_meV": -2.53}, {"pair": "Ni2–Ni2", "distance_Å": 3.56, "neighbours": 2, "J_meV": -0.29}, {"pair": "Ni2–Ni2", "distance_Å": 5.11, "neighbours": 6, "J_meV": -2.04}, {"pair": "Ni2–Ni2", "distance_Å": 5.11, "neighbours": 2, "J_meV": 0.46}]}, "ground_state": {"method": "r²SCAN", "program": "dft", "energy_above_hull_meV_per_atom": 67, "magnetic_order": "ferromagnetic"}, "notes_on_the_results": {"notes": ["In this calculation it is a metal. The moments on Ir1 (0.19 μB) and Ir2 (0.22 μB) count as induced, and not as spins. Induced moments are by Hirshfeld's partitioning.", "All of one atom's couplings add up to: Ni1 +85.7, Ni2 +17.7, Ni3 +17.2 meV. The model fades them out between 12 and 24 Å, and each sum is of the faded ones, though the chief couplings are given whole.", "Cooled in UppASD, the model ends in a spiral with a period of about 22 Å, 2.2 meV per spin below this order. That gain is 12.5% of the cooled state's energy. In that state the Ni1–Ni2 pairs at 4.48 Å that are parallel in this order have a mean cosine of +0.50, and the Ni1–Ni3 pairs at 7.70 Å that are parallel in this order have a mean cosine of 0.00.", "In a classical Monte Carlo (UppASD) the cooled state orders at 112 K, against 177 K in mean field. Since that state isn't the collinear order that was calculated, neither of its temperatures is given as a value. Couplings from small turns may not hold so far from the calculated order, so they suggest only that turning some spins would lower it. Moments this small change their size as they turn, which the model leaves out, so the temperatures may be wrong by a factor of two or more.", "The response is on a k-mesh of 1,000 points, with a smearing of 0.1 eV.", "A metal's distant couplings converge slowly. In our test on 142 metals of up to 16 atoms, by the force theorem, a k-mesh 1.5 times as fine, with the couplings faded out by 36 Å, changed the mean-field temperature by a median 1%. It changed those stiffnesses and magnon speeds that we would give as values by a median 3%, and one in ten by over 14%, and it reversed the order's stability against small turns in 9 of the metals."]}, "run_times": {"this_property": ["r²SCAN single point (8 atoms, 144 k-points, spin-polarised, light settings): 9 s on 4 vCPUs (AMD EPYC).", "r²SCAN single point with exchange couplings (8 atoms, 1,000 k-points, spin-polarised): 18 min on 16 vCPUs (Intel Xeon).", "UppASD, classical Heisenberg Monte Carlo temperature scan with the model's ground state (5 spins and 7,590 couplings per cell, supercells of some thousands of spins): 13 min on 4 vCPUs (AMD EPYC).", "Together these used 5.6 vCPU-hours."]}}